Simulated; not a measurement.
{"series": "on bare Ta(110): first TiL₄ dissociates at its bond to L; and in this step the fragment gives L to the face", "what_changes": "the ligand L", "about": "These values are gathered from the members' own records, and the series may have further members that aren't given here. A pair of members is compared in the methods that have both. The methods disagree on it if two put it in opposite orders, each by more than any stated margin, and it's otherwise too close to tell if one is within that margin. Signs are counted likewise. A percentage is null where the mean size is within the margin. Agreement between methods doesn't show that they're right.", "quantities": [{"quantity": "the barrier from the lowest earlier minimum on the surface to the saddle, in eV", "methods_and_checks": ["Plane-wave PAW DFT on slabs in the DFT code, with no zero-point terms. A learned potential proposed the structures, r²SCAN+rVV10 converged them, and any other method is a single point on those. This sort of step hasn't been checked against measurements. Where 17 of our saddles' energies from the gas were set against experiments, mostly for small molecules on silicon and metals, r²SCAN+rVV10 was off by 0.38 eV on average (70% of their mean size), and too low in 16. On the same structures the error was 0.30 eV (55%) in rev-vdW-DF2, 0.28 eV (51%) in RPBE. RPBE has no dispersion term, so can put a state that dispersion binds, as it does a large adsorbed molecule, far too high. The methods' agreement is therefore also counted without it."], "members": [{"member": "Cl", "r²SCAN+rVV10": 0.0, "rev-vdW-DF2": 0.03, "RPBE": 0.31}, {"member": "NMe₂", "note": "Its own record lists a doubt. It counts from a metastable form of the surface, which other members may not.", "r²SCAN+rVV10": 0.67, "rev-vdW-DF2": 0.67, "RPBE": 0.73}], "agreement": {"margin": 0.03, "all methods but RPBE": {"on_each_member's_sign": {"agree": 1, "disagree": 0, "too_close_to_tell": 1}, "on_each_pair's_order": {"agree": 1, "disagree": 0}}, "all methods": {"on_each_member's_sign": {"agree": 1, "disagree": 0, "too_close_to_tell": 1}, "on_each_pair's_order": {"agree": 1, "disagree": 0}}, "rev-vdW-DF2 against r²SCAN+rVV10": {"on_each_member's_sign": {"agree": 1, "disagree": 0, "too_close_to_tell": 1}, "on_each_pair's_order": {"agree": 1, "disagree": 0}, "mean_difference": 0.015, "mean_absolute_difference_as_percent_of_the_mean_size": 4.5, "mean_absolute_difference_in_changes_between_members_as_percent_of_their_mean_size": 4.5}, "RPBE against r²SCAN+rVV10": {"on_each_member's_sign": {"agree": 1, "disagree": 0, "too_close_to_tell": 1}, "on_each_pair's_order": {"agree": 1, "disagree": 0}, "mean_difference": 0.185, "mean_absolute_difference_as_percent_of_the_mean_size": 55.2, "mean_absolute_difference_in_changes_between_members_as_percent_of_their_mean_size": 37.3}}}, {"quantity": "the largest rise on the whole way from the reactants to the products, any desorption included, in eV", "methods_and_checks": ["Plane-wave PAW DFT on slabs in the DFT code, with no zero-point terms. A learned potential proposed the structures, r²SCAN+rVV10 converged them, and any other method is a single point on those. This sort of step hasn't been checked against measurements. Where 17 of our saddles' energies from the gas were set against experiments, mostly for small molecules on silicon and metals, r²SCAN+rVV10 was off by 0.38 eV on average (70% of their mean size), and too low in 16. On the same structures the error was 0.30 eV (55%) in rev-vdW-DF2, 0.28 eV (51%) in RPBE. RPBE has no dispersion term, so can put a state that dispersion binds, as it does a large adsorbed molecule, far too high. The methods' agreement is therefore also counted without it."], "members": [{"member": "Cl", "r²SCAN+rVV10": 0.0, "rev-vdW-DF2": 0.06, "RPBE": 0.35}, {"member": "NMe₂", "note": "Its own record lists a doubt. It counts from a metastable form of the surface, which other members may not.", "r²SCAN+rVV10": 0.67, "rev-vdW-DF2": 0.67, "RPBE": 0.73}], "agreement": {"margin": 0.03, "all methods but RPBE": {"on_each_member's_sign": {"agree": 1, "disagree": 0, "too_close_to_tell": 1}, "on_each_pair's_order": {"agree": 1, "disagree": 0}}, "all methods": {"on_each_member's_sign": {"agree": 1, "disagree": 0, "too_close_to_tell": 1}, "on_each_pair's_order": {"agree": 1, "disagree": 0}}, "rev-vdW-DF2 against r²SCAN+rVV10": {"on_each_member's_sign": {"agree": 1, "disagree": 0, "too_close_to_tell": 1}, "on_each_pair's_order": {"agree": 1, "disagree": 0}, "mean_difference": 0.03, "mean_absolute_difference_as_percent_of_the_mean_size": 9.0, "mean_absolute_difference_in_changes_between_members_as_percent_of_their_mean_size": 9.0}, "RPBE against r²SCAN+rVV10": {"on_each_member's_sign": {"agree": 1, "disagree": 0, "too_close_to_tell": 1}, "on_each_pair's_order": {"agree": 1, "disagree": 0}, "mean_difference": 0.205, "mean_absolute_difference_as_percent_of_the_mean_size": 61.2, "mean_absolute_difference_in_changes_between_members_as_percent_of_their_mean_size": 43.3}}}, {"quantity": "the reaction energy, in eV", "methods_and_checks": ["Plane-wave PAW DFT on slabs in the DFT code, with no zero-point terms. A learned potential proposed the structures, r²SCAN+rVV10 converged them, and any other method is a single point on those. This sort of step hasn't been checked against measurements. Where 17 of our saddles' energies from the gas were set against experiments, mostly for small molecules on silicon and metals, r²SCAN+rVV10 was off by 0.38 eV on average (70% of their mean size), and too low in 16. On the same structures the error was 0.30 eV (55%) in rev-vdW-DF2, 0.28 eV (51%) in RPBE. RPBE has no dispersion term, so can put a state that dispersion binds, as it does a large adsorbed molecule, far too high. The methods' agreement is therefore also counted without it."], "members": [{"member": "Cl", "r²SCAN+rVV10": -0.23, "rev-vdW-DF2": -0.24, "RPBE": -0.04}, {"member": "NMe₂", "note": "Its own record lists a doubt. It counts from a metastable form of the surface, which other members may not.", "r²SCAN+rVV10": 0.04, "rev-vdW-DF2": 0.06, "RPBE": 0.42}], "agreement": {"margin": 0.03, "all methods but RPBE": {"on_each_member's_sign": {"agree": 2, "disagree": 0}, "on_each_pair's_order": {"agree": 1, "disagree": 0}}, "all methods": {"on_each_member's_sign": {"agree": 2, "disagree": 0}, "on_each_pair's_order": {"agree": 1, "disagree": 0}}, "rev-vdW-DF2 against r²SCAN+rVV10": {"on_each_member's_sign": {"agree": 2, "disagree": 0}, "on_each_pair's_order": {"agree": 1, "disagree": 0}, "mean_difference": 0.005, "mean_absolute_difference_as_percent_of_the_mean_size": 11.1, "mean_absolute_difference_in_changes_between_members_as_percent_of_their_mean_size": 11.1}, "RPBE against r²SCAN+rVV10": {"on_each_member's_sign": {"agree": 2, "disagree": 0}, "on_each_pair's_order": {"agree": 1, "disagree": 0}, "mean_difference": 0.285, "mean_absolute_difference_as_percent_of_the_mean_size": 211.1, "mean_absolute_difference_in_changes_between_members_as_percent_of_their_mean_size": 70.4}}}]}